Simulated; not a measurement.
{"formula": "Ca4NpN5", "space_group": "I4/m", "property": "refractive index and optical absorption", "method": {"name": "r²SCAN by independent particles, moved to HSE06's gap, without excitons, local fields, phonons or spin–orbit coupling", "program": "dft", "known_error": "In our tests on 54 crystals with direct gaps over 1.2 eV, it missed the refractive index measured below the gap by 3% on average, while Abbe numbers were about a quarter too high, and absorption near the edge was often only half the measured."}, "notes": ["The onsets share the error of HSE06's gap. In our three tests on gaps that end in an empty f level, HSE06 without spin–orbit coupling lay 0 to 1.1 eV above the measured optical gap.", "Coordinates of k are in the reciprocal axes of the conventional cell.", "The remaining notes are on the crystal's structure and ground state.", "The gap in r²SCAN is typically 20 to 30% too narrow, by our tests.", "With spin–orbit coupling a gap in r²SCAN is usually too narrow, so it needn't be nearer the real one than the gap without."], "caution": "Some of these results are doubtful; see the notes after them.", "values": {"refractive_index_at_long_wavelengths": 2.48, "electronic_permittivity": 6.16, "refractive_index_at_589_nm": 2.67, "refractive_index_at_589_nm_by_polarisation": {"across c": 2.68, "along c": 2.65}, "birefringence_at_long_wavelengths": 0.088, "birefringence_at_589_nm": 0.028, "abbe_number": null, "onset_of_direct_absorption_at_1_per_μm_eV": 2.65, "onset_above_band_gap_eV": 0.08, "onset_of_direct_absorption_at_10_per_μm_eV": 3.19, "direct_absorption_at_589_nm_per_μm": 0, "efficiency_of_an_ideal_solar_cell_0.5_μm_thick_by_direct_absorption_percent": 9.2}, "structure": {"cell": {"a": 7.703, "c": 4.903}, "sites": [["Ca", "8h", 0.2029, 0.3982, 0], ["Np", "2a", 0, 0, 0], ["N", "2b", 0, 0, 0.5], ["N", "8h", 0.0797, 0.7445, 0]], "relaxed_in": "r²SCAN", "starting_structure": "a calculated one from the Alexandria database"}, "ground_state": {"method": "r²SCAN", "program": "dft", "energy_above_hull_meV_per_atom": 0, "magnetic_order": "none"}, "notes_on_the_results": {"notes": ["Every transition is moved up by 1.39 eV, which makes the least direct gap 2.57 eV, as in HSE06. That is also its band gap.", "The transition across r²SCAN's least direct gap, at a point near k = (0.68, 0.23, 0), is forbidden or nearly so: its Kane energy 2|p|²/m is under 0.01 eV. No transition at that point up to 3.0 eV higher has a mean Kane energy of 1 eV.", "The polarisations' onsets lie close together: their spread, from where one reaches 1 per μm to where all do, is 0.01 eV.", "Up to 10 eV, the mean ε₂, smoothed by 0.1 eV, has peaks of 6.8 at 3.4 eV, 5.9 at 4.8 eV, 7.3 at 5.4 eV and 9.9 at 6.2 eV.", "The mean index rises by 0.2182 from 656 to 486 nm, for an Abbe number of 7.7, which doesn't count, since the crystal absorbs at or near those wavelengths.", "Sunlight (AM1.5G) offers 5.4 mA/cm² above the band gap of 2.57 eV, of which a film 500 nm thick on a mirror, with no reflection at its front, absorbs 4.4. With only the radiative loss of a perfect absorber with that gap, a film's efficiency would be 9.2%. That is as uncertain as the absorption near the edge.", "The shift exceeds the gap that it corrects, so the strength of the absorption near the edge is uncertain. With an empty 5f shell, the real absorption can begin far under HSE06's gap. UO₃'s begins about 1 eV under it (Wei et al., Chem. Sci. 16, 6744, 2025), and uranyl salts absorb from 2.5 eV (Skrodzki et al., Sci. Rep. 8, 11629, 2018), though our HSE06 gives UO₂F₂ a gap of 5.0 eV. If p, d or f levels of Np form a band edge, spin–orbit coupling mixes them, which can brighten a weak or forbidden transition, though not one that parity forbids. r²SCAN misplaces the f levels of Np, so the transitions from or to them are unreliable.", "Spin–orbit coupling, which is left out, narrows the least direct gap by 0.21 eV, and may move the onsets by as much. A solar cell's efficiency could be far from this one."]}, "run_times": {"this_property": ["HSE06 single point with band energies (10 atoms, 6×6×6 k-mesh, bands at 3 k-points): 78 s on 16 vCPUs (Intel Xeon).", "r²SCAN single point with independent-particle optics, 2 runs (10 atoms, 108 k-points): 33 s (1 k-point for the optics, 46 empty bands) and 7.9 min (64 empty bands, k·p interpolation between the k-points) on 4 vCPUs (Intel Xeon).", "Together these used 55 vCPU-minutes."]}}